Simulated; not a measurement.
{"formula": "GaTi2V2Se8", "space_group": "Imm2", "property": "electric field gradients and quadrupole couplings", "method": {"name": "r²SCAN", "program": "dft", "known_error": "In our tests on 74 crystals, none a known magnet or with a U, 83 quadrupole couplings lay typically 10% from the measured ones, but small ones can be far off, and in four salts with nearly degenerate d orbitals Fe's Mössbauer splittings were mostly 1.6 to 3 times too large."}, "notes": ["The gradients are for atoms at rest. Vzz is the tensor's principal value of largest size. A coupling is the size of eQVzz/h, for the isotope's tabulated quadrupole moment Q (Stone, IAEA, INDC(NDS)-0833, 2021). A site's number counts its element's sites in the structure's order.", "The gradients are those of the magnetic state, whose order, uneven filling of the orbitals or slight distortion can give a site a gradient or an asymmetry that the structure's symmetry forbids. Where it makes a site's atoms differ, the largest is given. An NQR line leaves out the hyperfine field of that order, which would split it.", "The remaining notes are on the crystal's structure and ground state.", "r²SCAN can choose the wrong magnetic order, or give one to a crystal that really has none."], "caution": "Some of these results are doubtful; see the notes after them.", "structure": {"cell": {"a": 7.324, "b": 7.381, "c": 10.476}, "sites": [["Ga", "2a", 0, 0, 0], ["Ti", "4d", 0, 0.2256, 0.3869], ["V", "4c", 0.2158, 0, 0.6044], ["Se", "4c", 0.2477, 0, 0.3639], ["Se", "4c", 0.2613, 0, 0.8563], ["Se", "4d", 0, 0.2604, 0.6186], ["Se", "4d", 0, 0.2759, 0.127]], "relaxed_in": "r²SCAN", "starting_structure": "a guess, made by putting other elements into another crystal's structure, and relaxing or resizing it with learned potentials"}, "values": {"sites": {"Ga": {"Vzz_1e21_V_per_m2": 1.25, "asymmetry": 0.82, "Vzz_axis": "along a", "isotope": "69Ga", "quadrupole_coupling_size_MHz": 5.16, "highest_NQR_line_MHz": 2.85}, "Ti": {"Vzz_1e21_V_per_m2": -1.97, "asymmetry": 0.31, "isotope": "49Ti", "quadrupole_coupling_size_MHz": 11.7, "highest_NQR_line_MHz": 2.49}, "V": {"Vzz_1e21_V_per_m2": -2.56, "asymmetry": 0.76, "isotope": "51V", "quadrupole_coupling_size_MHz": 3.22, "highest_NQR_line_MHz": 0.646}, "Se1": {"Vzz_1e21_V_per_m2": 4.08, "asymmetry": 0.54}, "Se2": {"Vzz_1e21_V_per_m2": 16.4, "asymmetry": 0.04}, "Se3": {"Vzz_1e21_V_per_m2": -7.8, "asymmetry": 0.49}, "Se4": {"Vzz_1e21_V_per_m2": 18.7, "asymmetry": 0.06}}}, "ground_state": {"method": "r²SCAN", "program": "dft", "energy_above_hull_meV_per_atom": 0, "magnetic_order": "antiferromagnetic"}, "notes_on_the_results": {"notes": ["By Löwdin's projections, Ga's p orbital along the axis of Vzz holds 0.55 electrons, and the two across it 0.57 each on average. These counts move charge from anions to cations, so they compare only between sites with like neighbours, and to about 0.03 electron. In our tests an imbalance of under 0.2 electron followed the gradient poorly.", "Where the asymmetry is near 1, Vzz's sign and axis say little.", "The remaining notes are on the crystal's structure and ground state.", "Calculated moments can open a gap as narrow as this crystal's in one that is really a metal, as r²SCAN's do in TaSe₂, though a real gap may also be wider."]}, "run_times": {"this_property": ["r²SCAN single point with electric field gradients (26 atoms, 192 k-points, spin-polarised): 2.1 min on 16 vCPUs (AMD EPYC).", "r²SCAN single point (26 atoms, 192 k-points, spin-polarised): 3.1 min on 16 vCPUs (AMD EPYC).", "Together these used 84 vCPU-minutes."]}}